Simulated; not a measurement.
{"formula": "Ba3Y2WO9", "space_group": "P-3m1", "property": "large polarons", "method": {"name": "r²SCAN, by Fröhlich's model and Feynman's solution of it, from the band masses, the Born charges and the vibrations at Γ", "program": "dft", "known_error": "In our tests on six simple semiconductors and halides, the electrons' coupling lay within 20% of the value that follows from measurements in five (listed by Devreese, arXiv:cond-mat/0004497) and was half of it in CuCl (whose measured phonon we took from memory), and holes, edges of d or f bands and compounds of Pb, Bi or Po weren't tested."}, "notes": ["Spin–orbit coupling is left out. Where an edge is made of the levels of W, other than s levels, it can change that carrier's mass severalfold, and the other values change with the mass.", "Masses are in electron masses, at the polar phonons' energy from each band edge, and α is the Fröhlich coupling. The model leaves out short-range forces, which can trap a carrier whatever its α.", "The remaining notes are on the crystal's structure and ground state.", "The gap in r²SCAN is typically 20 to 30% too narrow, by our tests."], "caution": "Some of these results are doubtful; see the notes after them.", "structure": {"cell": {"a": 6.041, "c": 7.373}, "sites": [["Ba", "1a", 0, 0, 0], ["Ba", "2d", "1/3", "2/3", 0.3137], ["Y", "2d", "1/3", "2/3", 0.8285], ["W", "1b", 0, 0, 0.5], ["O", "3e", 0.5, 0, 0], ["O", "6i", 0.1511, 0.8489, 0.6496]], "relaxed_in": "r²SCAN", "starting_structure": "a guess, made by putting other elements into another crystal's structure, and relaxing or resizing it with learned potentials"}, "values": {"electron_frohlich_coupling": null, "electron_polaron_binding_meV": null, "electron_polaron_mass_m_e": null, "hole_frohlich_coupling": null, "hole_polaron_binding_meV": null, "hole_polaron_mass_m_e": null, "mean_longitudinal_polar_phonon_meV": null}, "ground_state": {"method": "r²SCAN", "program": "dft", "energy_above_hull_meV_per_atom": 0, "magnetic_order": "none"}, "notes_on_the_results": {"notes": ["A vibration at Γ is imaginary, at 88i cm⁻¹, so the crystal would distort. That vibration's kinetic energy is 100% O.", "ε∞ is 4.28. What follows is for the undistorted crystal, and leaves out any vibration that stays imaginary with the long wave's own field. By the others, 1/ε∞ − 1/ε₀, as a mean over directions, is 0.233. The longitudinal polar modes that screen most lie between 15 and 88 meV. One mean stands for them only roughly. Of all this, only ε∞ counts as a value.", "Electrons, at Γ: the conductivity mass is 0.93, and α uses ⟨√m⟩² = 0.95. Summed over the polar modes, α is 4.19, and with a mean phonon of 47 meV the length √(ħ/2mω) is 9.2 Å. The polaron is bound by 210 meV, and its mass is 2.6. None of these numbers for the electrons counts as a value, since the crystal would distort, and since in r²SCAN another valley at L, or a flat stretch of the band, lies within 0.05 eV of their edge, and the model leaves that out.", "Holes, at A: the conductivity mass is 1.5, and α uses ⟨√m⟩² = 1.7. Summed over the polar modes, α is 5.59, and with a mean phonon of 47 meV the length √(ħ/2mω) is 7.0 Å. The polaron is bound by 288 meV, and its mass is 13. With the band's anisotropy, the coupling is taken to add to the polaron's mass as α = 6.42 would in a round band. By direction and band, the masses run from about 1.0 to 5.1 or more, so one mass stands for them only roughly. The polaron's binding and mass are unsure, since so strongly coupled a carrier may well trap itself and hop, which a large polaron's model doesn't describe. None of these numbers for the holes counts as a value, since the crystal would distort."]}, "run_times": {"this_property": ["r²SCAN DFPT Γ-point phonons, permittivity and Born charges with their ground state (15 atoms, 36 k-points, further k-points of its own for the field's response): 32 s on 16 vCPUs (Intel Xeon).", "r²SCAN single point with band energies, 5 runs (15 atoms, 36 k-points): from 6 s (bands at 6 k-points) to 27 s (bands at 56 k-points) on 4 vCPUs, summing to 79 s.", "Together these used 14 vCPU-minutes."]}}